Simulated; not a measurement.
{"material": "amorphous Ti₈₆Ta₁₄ oxide", "family": "optical oxide films and glasses", "design": {"base": "Ti", "second": "Ta", "second_percent": 14, "third": null, "third_percent": 0, "fourth": null, "fourth_percent": 0}, "nominal_atomic_percent": {"O": 67.43, "Ta": 4.56, "Ti": 28.01}, "method": "One cell of this glass, which learned potentials quenched from the melt and DFT then relaxed. One cell's values scatter about the glass's. Springs kept the hot anions from pairing. So fast a quench leaves more disorder than a real glass has, and the composition may really crystallise or unmix. VASP then calculated the cells in r²SCAN+rVV10 at one k-point, without spin. A cell counts as relaxed if no force is over 0.15 eV/Å. A learned potential proposes how the ions follow a strain or a field, and directions in which it slides are pinned. That can leave one cell's modulus a fifth too high. The moduli are Voigt's averages, an upper bound. Neighbours are counted within 1.32 times the cation's usual distance to its three nearest anions, and their means are over the cations. The mean bond length averages each kind of bond's median. The formation energy is from the elements' crystals and molecules, whose runs had their own cutoff and k-meshes, with no correction. The electrons' responses are plain r²SCAN's. The spectrum is of independent electrons on a finer mesh, with the empty bands raised by HSE06's shift. Tauc's line is fitted where α is 30,000 to 200,000 per cm, and no gap is given where it ends well below the cells' lowest transitions. The index is at 633 nm, from ε∞ in a finite field, with that spectrum's dispersion.", "check_against_measurements": {"summary": "Against measurements on dense films and bulk glasses of oxides and oxynitrides, this method's mean error, and its root-mean-square error in a change, were: density 1% low and 5% (45 cases); Young's modulus 18% low and 21% (29 cases); index 1% high and 3% (34 cases); dielectric constant κ 3% low and 37% (76 cases); Tauc gap 13% low and 23% (31 cases, and 1 with no value). Over amorphous materials of all sorts, they were 1% high and 2% for 50 bond lengths, and 1% high and 13% for 53 coordination numbers. No formation energy or thermal conductivity was compared.", "properties": {"density": {"bar": "met", "least_change_taken_as_resolved": "12%"}, "Young's modulus": {"bar": "missed, with an error in a change of 21% (23% among films), against a bar of 11% and 64% for predicting no change", "least_change_taken_as_resolved": "26%"}, "refractive index": {"bar": "missed, with an error in a change of 4.1% among films, against a bar of 3.5% and 19% for predicting no change", "least_change_taken_as_resolved": "7%"}, "dielectric constant κ": {"bar": "missed, with an error in a change of 37% (45% among films), against a bar of 15% and 90% for predicting no change", "least_change_taken_as_resolved": "57%"}, "Tauc gap": {"bar": "missed, with an error in a change of 23%, against a bar of 9% and 39% for predicting no change", "least_change_taken_as_resolved": "26%"}, "mean bond length": {"bar": "missed, with an error in a change of 2.7% among films, against a bar of 2% and 22% for predicting no change", "least_change_taken_as_resolved": "4%"}, "mean coordination number": {"bar": "missed, with an error in a change of 13% (15% among films), against a bar of 10% and 69% for predicting no change", "least_change_taken_as_resolved": "17%"}}}, "atoms_in_the_cell": {"O": 66, "Ta": 4, "Ti": 28}, "density_g_per_cm3": 4.687, "youngs_modulus_gpa": 130.861, "mean_coordination": 5.844, "mean_bond_length_angstrom": 1.96, "formation_energy_ev_per_atom": -3.237, "static_dielectric_constant": 27.612, "refractive_index": 2.419, "tauc_gap_ev": 3.982, "bulk_modulus_gpa": 125.902, "shear_modulus_gpa": 49.316, "electronic_dielectric_constant": 5.499, "hse06_gap_between_levels_at_gamma_ev": 4.095, "failures": [], "structure_from_the_learned_potential": {"cubic_cell_side_angstrom": 10.326, "positions_angstrom": {"O": [[7.818, 2.034, 4.889], [5.516, 5.238, 1.558], [1.708, 8.478, 2.039], [1.244, 4.861, 4.179], [8.49, 2.989, 8.23], [6.491, 8.773, 0.478], [0.301, 1.598, 6.112], [2.799, 8.998, 10.066], [6.815, 9.759, 3.743], [3.463, 3.641, 5.994], [1.184, 9.827, 4.869], [8.616, 8.289, 8.745], [7.895, 4.468, 2.81], [10.182, 2.81, 2.785], [2.072, 2.3, 4.434], [0.442, 7.989, 6.795], [5.837, 1.619, 2.914], [2.634, 7.155, 4.984], [6.393, 6.821, 3.506], [6.888, 5.985, 8.462], [0.892, 0.467, 1.838], [2.407, 1.323, 0.028], [9.887, 3.712, 5.537], [5.7, 2.092, 6.61], [7.342, 4.346, 6.204], [5.236, 5.696, 5.415], [8.785, 0.578, 7.158], [1.64, 5.108, 6.847], [3.915, 2.594, 8.684], [4.815, 3.043, 1.021], [5.079, 8.113, 5.673], [5.854, 3.873, 3.967], [3.004, 0.78, 6.656], [3.14, 0.279, 2.983], [3.272, 4.859, 9.792], [6.553, 9.92, 6.734], [8.857, 5.844, 4.497], [10.149, 5.495, 2.162], [9.034, 8.846, 2.031], [3.68, 6.399, 7.5], [2.37, 3.468, 1.755], [0.271, 7.52, 3.998], [7.574, 3.909, 0.364], [6.456, 1.636, 9.626], [3.518, 5.853, 3.04], [0.966, 0.031, 8.159], [2.002, 6.022, 1.255], [5.392, 8.074, 8.3], [9.377, 6.0, 7.121], [1.564, 6.954, 8.765], [4.731, 8.355, 2.815], [10.121, 2.701, 0.101], [4.552, 0.241, 4.904], [4.554, 0.12, 0.975], [8.842, 8.968, 5.429], [10.283, 7.802, 0.117], [9.457, 0.452, 3.664], [9.358, 5.474, 9.504], [1.71, 2.9, 7.774], [7.833, 1.969, 1.733], [4.364, 0.169, 8.667], [7.741, 6.763, 1.011], [7.326, 7.069, 6.009], [5.162, 4.543, 7.604], [4.423, 7.269, 0.397], [8.717, 0.244, 10.213]], "Ta": [[3.266, 4.342, 8.003], [5.891, 7.128, 1.605], [8.283, 2.098, 10.089], [0.161, 9.279, 3.084]], "Ti": [[4.402, 7.066, 4.304], [1.616, 6.299, 3.178], [9.788, 4.332, 3.631], [2.074, 6.832, 6.777], [6.375, 3.371, 2.137], [8.118, 4.868, 7.883], [8.449, 8.799, 0.201], [2.326, 1.218, 8.383], [2.615, 0.648, 4.787], [1.368, 3.282, 5.812], [8.827, 2.254, 6.404], [5.025, 0.01, 3.063], [4.977, 0.513, 6.808], [8.747, 5.273, 0.936], [2.602, 10.155, 1.201], [9.351, 7.226, 5.615], [7.052, 5.364, 4.482], [4.834, 8.874, 9.745], [7.809, 1.035, 3.409], [3.547, 4.749, 1.298], [9.97, 7.1, 8.632], [0.962, 2.333, 1.425], [5.632, 6.559, 7.219], [1.761, 7.492, 0.216], [5.251, 3.703, 5.85], [10.299, 10.116, 6.611], [4.735, 1.695, 10.085], [6.854, 8.817, 5.414]]}}, "structure_relaxed_by_dft": {"cubic_cell_side_angstrom": 10.339, "positions_angstrom": {"O": [[7.828, 2.036, 4.903], [5.538, 5.241, 1.553], [1.696, 8.508, 2.025], [1.243, 4.863, 4.192], [8.504, 2.983, 8.242], [6.502, 8.772, 0.461], [0.302, 1.595, 6.139], [2.805, 9.014, 10.085], [6.828, 9.785, 3.735], [3.468, 3.63, 6.004], [1.202, 9.833, 4.886], [8.629, 8.284, 8.755], [7.913, 4.453, 2.848], [10.212, 2.818, 2.795], [2.062, 2.28, 4.452], [0.423, 7.99, 6.794], [5.856, 1.622, 2.878], [2.63, 7.146, 4.985], [6.379, 6.812, 3.506], [6.89, 5.999, 8.462], [0.901, 0.486, 1.863], [2.419, 1.32, 0.037], [9.894, 3.707, 5.54], [5.716, 2.1, 6.634], [7.335, 4.367, 6.217], [5.237, 5.706, 5.422], [8.793, 0.554, 7.153], [1.626, 5.12, 6.861], [3.91, 2.6, 8.694], [4.815, 3.057, 1.021], [5.073, 8.135, 5.658], [5.862, 3.881, 3.974], [3.019, 0.741, 6.681], [3.151, 0.261, 2.997], [3.26, 4.868, 9.793], [6.561, 9.93, 6.745], [8.865, 5.847, 4.516], [10.167, 5.496, 2.177], [9.052, 8.898, 2.024], [3.674, 6.396, 7.496], [2.38, 3.491, 1.753], [0.266, 7.532, 3.989], [7.59, 3.915, 0.393], [6.466, 1.659, 9.654], [3.526, 5.869, 3.041], [0.967, 0.035, 8.179], [2.015, 6.048, 1.254], [5.362, 8.088, 8.297], [9.364, 6.007, 7.13], [1.561, 6.994, 8.766], [4.747, 8.377, 2.811], [10.14, 2.716, 0.113], [4.578, 0.278, 4.908], [4.564, 0.116, 0.983], [8.843, 8.976, 5.384], [10.284, 7.785, 0.128], [9.484, 0.475, 3.691], [9.359, 5.471, 9.51], [1.713, 2.896, 7.773], [7.877, 1.967, 1.736], [4.372, 0.18, 8.698], [7.762, 6.771, 1.03], [7.323, 7.091, 6.012], [5.167, 4.546, 7.604], [4.431, 7.278, 0.402], [8.728, 0.233, 10.204]], "Ta": [[3.267, 4.346, 8.001], [5.903, 7.145, 1.601], [8.31, 2.09, 10.117], [0.167, 9.309, 3.104]], "Ti": [[4.406, 7.071, 4.294], [1.605, 6.295, 3.192], [9.777, 4.325, 3.645], [2.074, 6.84, 6.771], [6.383, 3.383, 2.13], [8.125, 4.867, 7.902], [8.468, 8.794, 0.201], [2.335, 1.218, 8.404], [2.64, 0.639, 4.807], [1.367, 3.284, 5.821], [8.839, 2.244, 6.419], [5.043, 0.017, 3.052], [4.993, 0.52, 6.823], [8.771, 5.281, 0.94], [2.604, 10.169, 1.218], [9.347, 7.244, 5.616], [7.058, 5.371, 4.497], [4.826, 8.892, 9.757], [7.839, 1.041, 3.414], [3.569, 4.775, 1.288], [9.984, 7.094, 8.639], [0.98, 2.35, 1.436], [5.635, 6.574, 7.223], [1.756, 7.506, 0.216], [5.263, 3.708, 5.857], [10.329, 10.129, 6.625], [4.746, 1.706, 10.101], [6.853, 8.838, 5.413]]}}, "run_times": ["melt and quench on the learned potential PET-MAD-S 1.6 (with VASP's single points, to correct its pressure), 6 runs (98 to 102 atoms): 5,553 to 7,510 s each on 4 vCPUs (AMD EPYC).", "r²SCAN+rVV10 relaxation in VASP, 6 runs (98 to 102 atoms): 396 to 2,105 s each on 16 vCPUs (AMD EPYC, Intel Xeon).", "r²SCAN response to a field in VASP, 4 runs (98 to 102 atoms): 1,494 to 2,271 s each on 16 vCPUs (AMD EPYC).", "r²SCAN+rVV10 force constants in VASP, 4 runs (98 to 102 atoms): 1,057 to 3,202 s each on 16 vCPUs (AMD EPYC, Intel Xeon).", "r²SCAN+rVV10 elastic constants in VASP, 6 runs (98 to 102 atoms): 1,359 to 3,155 s each on 16 vCPUs (AMD EPYC, Intel Xeon).", "HSE06 levels in VASP, 4 runs (98 to 102 atoms): 183 to 403 s each on 16 vCPUs (AMD EPYC, Intel Xeon).", "r²SCAN optical spectrum in VASP, 4 runs (98 to 102 atoms): 613 to 1,043 s each on 16 vCPUs (AMD EPYC, Intel Xeon)."]}